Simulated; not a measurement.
{"material": "amorphous Ni₇₀Pd₃₀", "nominal_atomic_percent": {"Ni": 70.0, "Pd": 30.0}, "how_its_cells_were_made": "The learned potential PET-MAD-S 1.6 cooled 6 melts of about 100 atoms (starting temperature 1500 to 1700 K) at 13 to 110 K/ps, with its pressure corrected to DFT's, to 45% of their starting temperature, and then to 300 K in a few ps. VASP, in r²SCAN at one k-point, without spin, then relaxed each glass's atoms and volume at 0 K. So fast a quench leaves more disorder than a real glass has, and the composition may really crystallise or unmix.", "cell": "Number 2 of 6. One cell's values scatter about the glass's.", "atoms_in_the_cell": {"Ni": 70, "Pd": 30}, "structure": {"method": "A learned potential's quench, relaxed in r²SCAN by VASP.", "cubic_cell_side_angstrom": 10.649, "positions_angstrom": {"Ni": [[8.38, 5.78, 1.05], [2.96, 9.38, 5.88], [4.59, 6.31, 7.99], [9.56, 3.51, 4.85], [9.94, 7.5, 4.26], [9.53, 7.65, 6.52], [1.29, 4.38, 4.48], [9.44, 1.98, 9.59], [1.95, 1.0, 7.05], [1.15, 3.38, 6.7], [2.94, 8.17, 3.88], [4.02, 9.78, 2.55], [8.22, 10.54, 10.53], [0.62, 4.79, 8.62], [5.27, 3.61, 3.84], [6.69, 4.25, 0.03], [7.83, 7.03, 3.06], [4.38, 7.26, 5.64], [1.29, 6.61, 3.27], [7.75, 0.83, 2.09], [5.12, 7.66, 3.38], [10.02, 7.4, 1.89], [2.8, 7.7, 7.46], [1.97, 2.0, 0.51], [8.27, 1.77, 6.08], [7.41, 0.18, 4.43], [6.44, 9.09, 9.79], [8.48, 5.86, 5.12], [6.58, 6.58, 6.75], [7.47, 2.48, 3.88], [0.32, 2.81, 2.72], [2.42, 4.19, 10.54], [0.18, 3.54, 0.4], [10.26, 1.21, 7.45], [3.06, 9.9, 8.32], [2.42, 5.52, 6.4], [3.3, 0.57, 4.39], [7.68, 2.85, 8.19], [10.18, 9.29, 0.48], [6.17, 5.91, 4.46], [9.47, 1.26, 3.72], [9.61, 3.54, 7.27], [3.9, 1.59, 1.85], [3.11, 1.53, 8.96], [8.59, 5.7, 7.53], [6.57, 10.57, 6.57], [7.11, 1.94, 10.28], [5.5, 0.97, 3.36], [2.71, 2.85, 3.33], [5.11, 9.66, 4.82], [9.69, 9.74, 8.84], [7.98, 0.57, 8.26], [4.57, 5.29, 10.17], [2.49, 6.19, 9.25], [10.59, 5.45, 6.09], [6.4, 4.75, 8.29], [0.61, 6.91, 7.86], [1.0, 2.57, 8.96], [6.12, 2.72, 1.82], [5.31, 8.23, 1.14], [7.54, 4.6, 3.19], [1.35, 7.38, 5.54], [6.57, 9.4, 2.79], [0.98, 0.31, 9.47], [4.05, 4.06, 1.73], [5.81, 1.9, 5.45], [1.74, 4.58, 2.08], [7.31, 3.98, 5.94], [5.07, 8.8, 7.3], [4.26, 0.52, 6.63]], "Pd": [[5.38, 0.31, 8.88], [4.67, 2.71, 10.35], [4.16, 8.05, 9.68], [0.6, 6.03, 0.33], [1.56, 8.69, 1.83], [5.84, 5.83, 1.81], [10.19, 1.0, 1.07], [3.54, 5.52, 3.88], [0.86, 1.66, 4.95], [6.72, 6.65, 9.76], [3.34, 2.74, 5.69], [3.1, 10.33, 0.2], [9.96, 5.14, 2.95], [9.24, 10.11, 5.92], [7.27, 8.32, 5.1], [3.22, 6.63, 1.31], [0.84, 9.58, 4.44], [1.67, 0.58, 2.53], [8.97, 4.53, 9.65], [3.16, 3.98, 8.22], [5.35, 2.6, 7.72], [5.72, 0.15, 0.86], [8.6, 3.16, 1.44], [7.87, 8.3, 0.93], [9.39, 7.31, 9.5], [7.65, 8.6, 7.8], [4.89, 4.73, 6.16], [9.22, 9.55, 2.95], [1.39, 8.42, 9.74], [0.81, 9.39, 7.19]]}}, "density": {"method": "The volume that VASP's r²SCAN gave after the learned potential's quench.", "known_error": "Against 31 measured amorphous metals it was 3% high on average, and its root-mean-square error in a change was 9%.", "g_per_cm3": 10.0}, "resistivity": {"method": "Calculated by the Kubo–Greenwood formula, in r²SCAN without spin, by our plane-wave PAW DFT code, at 500 eV on a shifted 3×3×3 mesh. The formula's delta function is broadened to a half-width of 0.1 eV at 1/e of its height. The conductivity is averaged over the axes. The structure is VASP's relaxed one, with no thermal motion, so the temperature enters only by the Fermi function. Spin–orbit coupling, localisation beyond the cell, and a real sample's impurities, voids and surfaces are left out.", "known_error": "It narrowly missed our bar on 93 measured amorphous metals with under 40% of Mn, Fe and Co. It was about 10% low on average, and the root-mean-square error of the logarithm was 26% (32% among films), against 53% for one constant. By a split made afterwards, the 71 that are based on transition metals give 21% against 28%, with 83% of clearly different pairs in the right order, where our bar is 85%. All ten that measure over 300 µΩ cm came out at 0.4 to 0.7 of that. Only one of the 93 held nitrogen, and none was a boride or phosphide of an early transition metal.", "cautions": ["Some of these results are doubtful; see the notes after them."], "at_300_k_microohm_cm": 58.6, "at_other_broadenings_microohm_cm": {"0.05 eV": 56.4, "0.2 eV": 68.3, "0.4 eV": 92.0}, "notes_on_the_results": {"cautions": ["Among the 16 checked alloys that were calculated at under 100 µΩ cm, one constant did nearly as well as this method (27% against 24%), and so good a conductor can need a larger cell."]}}, "density_of_states": {"method": "Our sums over the same levels, in r²SCAN without spin, by our plane-wave PAW DFT code, each broadened by exp(−x²/s²) with s = 0.15 eV, and counting both spins.", "known_error": "It wasn't checked against measurements. A measured Sommerfeld coefficient is larger than the bare one, by the electrons' coupling to vibrations and spins.", "at_the_fermi_level_per_ev_and_atom": 2.6}, "run_times": ["r²SCAN ground state and Kubo–Greenwood sums in our DFT code (100 atoms): 257 s on 16 vCPUs (AMD EPYC)."]}